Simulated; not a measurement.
{"formula": "Sr2YMnS5", "space_group": "Cmc2_1", "property": "phonon spectrum", "method": {"name": "harmonic phonons by finite displacements in r²SCAN", "program": "The DFT code for the forces and phonopy 4.13 for the dynamical matrices, with our own scripts for the force constants, their interpolation and the sums", "known_error": "In our tests of r²SCAN on magnetic insulators, mostly with a U, the highest optical frequency at Γ, without any longitudinal shift, was typically 1% from the measured one and at worst 35% (17 crystals), and the entropy, which lacks the spins' part, up to 22% too low (4). Those tests had phonopy's usual interpolation, and not this one, which hasn't been tested against measurement. It's least sure for the softest sound waves, which it can make too stiff or too soft, and so for the displacements, above all in layers, chains or molecules."}, "notes": ["The force constants are from frozen waves at 8 distinct wavevectors, on a superlattice that is at least 8 Å across. The softest waves were calculated again with more k-points.", "Its magnetic state has less symmetry than its space group, as has any distortion that comes with it, which can split modes, and where it makes two kinds of one named point, the softer is listed.", "On a superlattice under 10 Å across the displacements may be off by 5% or more, since it has few of the long waves on which they rest.", "The sums over the modes are given whether or not the crystal survives to each temperature, and leave out anharmonicity, thermal expansion and the spins' part.", "An instability between the calculated wavevectors could be missed, as could a weak one to a uniform strain.", "The Debye temperature is that of a Debye spectrum with the same mean frequency, and can lie far from the usual one, which rests on the sound waves.", "Wavevectors q are in the reciprocal axes of the conventional cell. After ≡ comes the shortest equivalent one.", "The remaining notes are on the crystal's structure and ground state.", "r²SCAN can choose the wrong magnetic order, or give one to a crystal that really has none."], "caution": "Some of these results are doubtful; see the notes after them.", "values": {"has_imaginary_modes": false, "highest_frequency_cm-1": 377, "optical_frequencies_at_gamma_cm-1": [51, 56, 58, 63, 66, 75, 78, 81, 84, 88, 91, 98, 100, 104, 107, 111, 117, 118, 121, 134, 145, 152, 157, 157, 163, 176, 179, 190, 192, 193, 193, 199, 199, 204, 213, 218, 225, 228, 229, 233, 253, 263, 278, 292, 295, 300, 308, 338, 340, 369, 373], "frequencies_at_zone_boundary_cm-1": {"q = (1, 0, 1/2) ≡ (0, 1, 1/2)": [25, 25, 45, 45, 60, 60, 64, 64, 70, 70, 82, 82, 91, 91, 100, 100, 107, 107, 115, 115, 116, 116, 135, 135, 157, 157, 158, 158, 178, 178, 190, 190, 192, 192, 200, 200, 215, 215, 224, 224, 228, 228, 236, 236, 270, 270, 298, 298, 305, 305, 339, 339, 370, 370], "q = (0, 0, 1/2)": [28, 28, 40, 40, 54, 54, 66, 66, 73, 73, 83, 83, 85, 85, 98, 98, 111, 111, 114, 114, 119, 119, 139, 139, 156, 156, 158, 158, 177, 177, 192, 192, 193, 193, 199, 199, 210, 210, 226, 226, 228, 228, 235, 235, 273, 273, 294, 294, 305, 305, 339, 339, 371, 371], "q = (1, 0, 0) ≡ (0, 1, 0)": [28, 37, 39, 47, 50, 53, 58, 66, 74, 74, 78, 78, 89, 91, 94, 102, 107, 109, 115, 118, 121, 124, 132, 144, 153, 158, 158, 159, 175, 179, 191, 191, 192, 192, 199, 200, 209, 217, 222, 224, 228, 229, 238, 238, 268, 273, 296, 300, 301, 308, 338, 340, 368, 373], "q = (1/2, 1/2, 0)": [65, 71, 75, 76, 85, 88, 89, 93, 96, 99, 103, 103, 104, 105, 112, 112, 124, 127, 128, 133, 138, 141, 146, 151, 161, 161, 162, 167, 182, 186, 187, 190, 197, 199, 209, 211, 220, 223, 233, 235, 244, 248, 256, 260, 266, 280, 288, 292, 298, 302, 305, 316, 368, 377], "q = (1/2, 1/2, 1/2)": [67, 67, 75, 75, 87, 87, 92, 92, 97, 97, 102, 102, 107, 107, 111, 111, 124, 124, 132, 132, 139, 139, 149, 149, 161, 161, 165, 165, 185, 185, 188, 188, 197, 197, 211, 211, 223, 223, 232, 232, 246, 246, 260, 260, 274, 274, 290, 290, 302, 302, 306, 306, 373, 373]}, "dispersion_cm-1": {"(ζ, 0, 0)": {"ζ = 0": [0, 0, 0, 51, 56, 58, 63, 66, 75, 78, 81, 84, 88, 91, 98, 100, 104, 107, 111, 117, 118, 121, 134, 145, 152, 157, 157, 163, 176, 179, 190, 192, 193, 193, 199, 199, 204, 213, 218, 225, 228, 229, 233, 253, 263, 278, 292, 295, 300, 308, 338, 340, 369, 373], "ζ = 1/2*": [66, 70, 74, 76, 86, 88, 89, 92, 96, 98, 102, 103, 104, 107, 111, 113, 123, 128, 130, 135, 136, 139, 146, 151, 160, 161, 163, 166, 182, 186, 186, 190, 198, 200, 209, 211, 220, 221, 233, 234, 244, 248, 256, 260, 266, 280, 289, 290, 298, 304, 304, 316, 368, 377], "ζ = 1": [28, 37, 39, 47, 50, 53, 58, 66, 74, 74, 78, 78, 89, 91, 94, 102, 107, 109, 115, 118, 121, 124, 132, 144, 153, 158, 158, 159, 175, 179, 191, 191, 192, 192, 199, 200, 209, 217, 222, 224, 228, 229, 238, 238, 268, 273, 296, 300, 301, 308, 338, 340, 368, 373]}, "(0, ζ, 0)": {"ζ = 0": [0, 0, 0, 51, 56, 58, 63, 66, 75, 78, 81, 84, 88, 91, 98, 100, 104, 107, 111, 117, 118, 121, 134, 145, 152, 157, 157, 163, 176, 179, 190, 192, 193, 193, 199, 199, 204, 213, 218, 225, 228, 229, 233, 253, 263, 278, 292, 295, 300, 308, 338, 340, 369, 373], "ζ = 1/2*": [19, 27, 35, 46, 48, 53, 65, 67, 74, 75, 79, 81, 89, 90, 96, 103, 106, 108, 113, 116, 118, 126, 134, 144, 152, 158, 158, 161, 176, 177, 191, 192, 193, 194, 199, 200, 208, 213, 219, 223, 228, 229, 235, 247, 265, 275, 293, 298, 301, 307, 338, 340, 368, 373], "ζ = 1": [28, 37, 39, 47, 50, 53, 58, 66, 74, 74, 78, 78, 89, 91, 94, 102, 107, 109, 115, 118, 121, 124, 132, 144, 153, 158, 158, 159, 175, 179, 191, 191, 192, 192, 199, 200, 209, 217, 222, 224, 228, 229, 238, 238, 268, 273, 296, 300, 301, 308, 338, 340, 368, 373]}, "(0, 0, ζ)": {"ζ = 0": [0, 0, 0, 51, 56, 58, 63, 66, 75, 78, 81, 84, 88, 91, 98, 100, 104, 107, 111, 117, 118, 121, 134, 145, 152, 157, 157, 163, 176, 179, 190, 192, 193, 193, 199, 199, 204, 213, 218, 225, 228, 229, 233, 253, 263, 278, 292, 295, 300, 308, 338, 340, 369, 373], "ζ = 1/4*": [14, 20, 28, 43, 56, 61, 61, 67, 72, 76, 80, 86, 87, 90, 93, 103, 105, 110, 112, 117, 118, 120, 136, 143, 152, 157, 157, 161, 177, 178, 192, 192, 193, 193, 199, 199, 206, 213, 220, 228, 228, 229, 231, 246, 267, 277, 293, 295, 301, 307, 338, 339, 369, 373], "ζ = 1/2": [28, 28, 40, 40, 54, 54, 66, 66, 73, 73, 83, 83, 85, 85, 98, 98, 111, 111, 114, 114, 119, 119, 139, 139, 156, 156, 158, 158, 177, 177, 192, 192, 193, 193, 199, 199, 210, 210, 226, 226, 228, 228, 235, 235, 273, 273, 294, 294, 305, 305, 339, 339, 371, 371]}}, "density_of_states": {"bin_width_cm-1": 20, "percent_of_modes": [0, 1, 3, 8, 11, 10, 8, 7, 6, 7, 8, 7, 5, 4, 6, 2, 3, 0, 4]}, "mean_frequency_cm-1": 176, "mean_frequency_by_element_cm-1": {"Sr": 105, "Y": 145, "Mn": 194, "S": 207}, "debye_temperature_of_the_mean_frequency_K": 337, "widest_gap_cm-1": 28, "branch_groups": [{"branches": 52, "range_cm-1": [0, 340], "kinetic_energy_percent": {"S": 55, "Sr": 23, "Y": 12, "Mn": 10}}, {"branches": 2, "range_cm-1": [368, 377], "kinetic_energy_percent": {"S": 61, "Mn": 39}}], "zero_point_energy_meV_per_atom": 32.7, "vibrational_free_energy_meV_per_atom": {"50 K": 32, "100 K": 28, "200 K": 9, "298 K": -20, "600 K": -153, "1000 K": -389}, "vibrational_entropy_J_per_K_mol_atoms": {"50 K": 3.6, "100 K": 11.4, "200 K": 24.3, "298 K": 33.3, "600 K": 50.0, "1000 K": 62.6}, "isochoric_heat_capacity_J_per_K_mol_atoms": {"50 K": 7.2, "100 K": 15.3, "200 K": 21.4, "298 K": 23.2, "600 K": 24.5, "1000 K": 24.8}, "isochoric_specific_heat_at_298_K_J_per_g_K": 0.436, "mean_on_site_force_constant_N_per_m": {"Sr": 66, "Y": 134, "Mn": 163, "S": 92}, "rms_displacement_along_one_axis_at_298_K_Å": {"Sr": 0.111, "Y": 0.095, "Mn": 0.111, "S": 0.111}, "rms_displacement_along_one_axis_at_0_K_Å": {"Sr": 0.046, "Y": 0.041, "Mn": 0.049, "S": 0.056}, "rms_displacement_by_axis_at_298_K_Å": {"Sr": {"a": 0.091, "b": 0.13, "c": 0.11}, "Y": {"a": 0.083, "b": 0.101, "c": 0.1}, "Mn": {"a": 0.092, "b": 0.122, "c": 0.118}, "S": {"a": 0.097, "b": 0.119, "c": 0.116}}}, "structure": {"cell": {"a": 4.057, "b": 17.403, "c": 12.193}, "sites": [["Sr", "4a", 0, 0.1199, 0], ["Sr", "4a", 0, 0.1245, 0.3509], ["Y", "4a", 0, 0.1998, 0.6593], ["Mn", "4a", 0, 0.4468, 0.2518], ["S", "4a", 0, 0.0324, 0.6676], ["S", "4a", 0, 0.3038, 0.0125], ["S", "4a", 0, 0.3185, 0.3159], ["S", "4a", 0, 0.3497, 0.6748], ["S", "4a", 0, 0.4993, 0.9159]], "relaxed_in": "r²SCAN", "starting_structure": "a calculated one from the Alexandria database"}, "ground_state": {"method": "r²SCAN", "program": "dft", "energy_above_hull_meV_per_atom": 60, "magnetic_order": "antiferromagnetic"}, "notes_on_the_results": {"notes": ["For the interpolation, each force constant is shared among its pair's periodic images, with weights that fall as the seventh power of their distance, and the shares are then adjusted to meet Born and Huang's conditions of rotational invariance and zero stress. That leaves the modes at the superlattice's own wavevectors as they were calculated.", "With so small a gap the electrons are smeared by 0.15 eV, as a metal's are, which can put some of them across it.", "The band gap in r²SCAN is too small for Born charges, so the LO–TO splitting is left out near Γ, and the top of each band of modes may be too low. So may the highest frequency, and any gap between the bands may be too wide or not be real.", "The zone's boundary is listed only where a wave doubles the cell. The softest mode there has 40% of its kinetic energy on S, 33% on Sr and 17% on Mn. S moves furthest.", "The forces are those of its calculated antiferromagnetic order at 0 K.", "The dispersion's lines are in the reciprocal axes of the conventional cell, and run from Γ up to the wave that doubles the primitive cell. A point with * is interpolated, which is least sure for the lowest branches, and can make a real mode imaginary, or an imaginary one real. On a superlattice under 10 Å across, a low mode with * can be off by half or more, as one was in our test of HfVGe. The moments make some equivalent directions unlike. Each line is only one of those, and its indices don't say which. Without the LO–TO splitting, its longitudinal modes may be too low at ζ = 0, and any interpolated point is less sure.", "The remaining notes are on the crystal's structure and ground state.", "Against the structure on which the magnetic orders were first compared, the lowest one's relaxation strains the crystal by up to 1.3% and shifts atoms by up to 0.14 Å.", "Calculated moments can open a gap as narrow as this crystal's in one that is really a metal, as r²SCAN's do in TaSe₂, though a real gap may also be wider."]}, "run_times": {"this_property": ["r²SCAN single point, 326 runs (spin-polarised): from 52 s (36 atoms, 64 k-points) to 13 min (72 atoms, 96 k-points) on 16 vCPUs, summing to 14 h.", "phonopy, phonon spectrum and thermal properties from given force constants (18 atoms): 2 s on 4 vCPUs (AMD EPYC).", "phonopy, phonon spectrum and thermal properties from given force constants (18 atoms): 4 s on 1 vCPU (Intel Xeon).", "phonopy, phonon density of states from given force constants (18 atoms): 1 s on 1 vCPU (Intel Xeon).", "phonopy, phonon dispersion from given force constants (18 atoms): 1 s on 1 vCPU (Intel Xeon).", "Together these used 223 vCPU-hours."]}}